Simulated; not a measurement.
{"formula": "MgRuPt6", "space_group": "C2/m", "property": "relaxed structure and formation energy", "method": {"name": "r²SCAN", "program": "our DFT code", "known_error": "On alloys and other crystals with few anions or none in our tests, it missed measured formation enthalpies by 0.05 eV per atom and volumes by 1.5% on average. Its competing phases and elements may have used any of our builds. Put on one zero, their energies agreed within 0.13 meV per atom in nine of ten, but about one magnetic run in fifty ended in another state."}, "notes": ["A learned potential took the relaxation's first steps, and DFT finished it. No distortion of lower symmetry was looked for, except any that an order of spins or orbitals brings, so the crystal may be unstable against one.", "The values with spin–orbit coupling rest on a further run, with no atom moved and the spins started along c. All the others leave it out. In our tests on six compounds, our DFT code and VASP differed by 0.01 eV per atom on average in the coupling's effect on the formation energy.", "The hull is built from a list of measured and predicted phases of these elements, in the same method. Most of those were relaxed by a learned potential and then loosely by DFT, which in a few left the potential's cell as it was.", "In our tests the cohesive energies of 22 transition metals missed by 0.4 eV per atom on average, and a compound carries its elements' errors in proportion.", "The states at the Fermi level are averaged over about 0.1 eV.", "A label such as Pt1 counts that element's sites, in the structure's order.", "The formation energy is relative to hcp Mg, hcp Ru and fcc Pt.", "Our list of phases has no other structure of this formula, so none was compared.", "The magnetic orders were compared without spin–orbit coupling, which is strong on Ru, and can change which is lowest.", "r²SCAN can give a metal moments that are too large, or that the real one lacks, and can choose the wrong order."], "caution": "Some of these results are doubtful; see the notes after them.", "structure": {"cell": {"a": 8.801, "b": 3.928, "c": 7.858, "beta": 116.72}, "sites": [["Mg", "2a", 0, 0, 0], ["Ru", "2c", 0, 0, 0.5], ["Pt", "4i", 0.2507, 0, 0.3758], ["Pt", "4i", 0.248, 0, 0.8735], ["Pt", "4i", 0.499, 0, 0.2504]], "relaxed_in": "r²SCAN", "before_relaxation": {"source": "a calculated one from the Alexandria database", "space_group": "C2/m", "cell": {"a": 8.891, "b": 3.944, "c": 7.87, "beta": 116.49}, "sites": [["Mg", "2a", 0, 0, 0], ["Ru", "2c", 0, 0, 0.5], ["Pt", "4i", 0.2463, 0, 0.3744], ["Pt", "4i", 0.2488, 0, 0.8735], ["Pt", "4i", 0.4968, 0, 0.2547]]}}, "values": {"formation_energy_eV_per_atom": -0.256, "energy_above_hull_meV_per_atom": 84, "cohesive_energy_eV_per_atom": 5.52, "band_gap_eV": 0.0, "states_at_fermi_level_per_eV_per_atom": 1.08, "unenhanced_sommerfeld_coefficient_mJ_per_K2_per_mol_of_atoms": 2.55, "density_g_per_cm3": 17.74, "volume_Å3_per_atom": 15.17, "magnetic_order": "ferromagnetic", "kind_of_order_is_decided_in_this_method": false, "net_moment_μB_per_formula_unit": 2.65, "formation_energy_with_spin_orbit_eV_per_atom": -0.244, "band_gap_with_spin_orbit_eV": 0.0, "states_at_fermi_level_with_spin_orbit_per_eV_per_atom": 1.02, "dimensions_of_bonding": 3, "is_polar": false, "nearest_neighbours_Å": {"Pt–Pt": 2.76, "Ru–Pt": 2.76, "Mg–Pt": 2.78}, "neighbours": {"Mg": "12 Pt (8 at 2.78 and 4 at 2.79 Å) [cuboctahedron]", "Ru": "12 Pt (2 at 2.76, 8 at 2.77 and 2 at 2.79 Å) [cuboctahedron]", "Pt1": "8 Pt (4 at 2.77, 2 at 2.78 and 2 at 2.79 Å), 3 Ru (2 at 2.77 and 1 at 2.79 Å) and 1 Mg at 2.78 Å [cuboctahedron]", "Pt2": "1 Ru at 2.76 Å, 8 Pt at 2.76 to 2.80 Å and 3 Mg (1 at 2.78 and 2 at 2.79 Å) [cuboctahedron]", "Pt3": "8 Pt at 2.76 to 2.80 Å, 2 Ru at 2.77 Å and 2 Mg at 2.78 Å [cuboctahedron]"}, "shortest_distances_of_other_pairs_Å": {"Mg–Mg": 3.93, "Ru–Ru": 3.93, "Mg–Ru": 3.93}, "lowest_mixture_of_other_formulas": [{"formula": "MgPt7", "space_group": "Fm-3m", "share_of_atoms": 0.5, "formation_energy_eV_per_atom": -0.348, "structure_is_from": "the Materials Project"}, {"formula": "MgPt3", "space_group": "Pm-3m", "share_of_atoms": 0.25, "formation_energy_eV_per_atom": -0.625, "structure_is_from": "the Materials Project"}, {"formula": "RuPt", "space_group": "P4/nmm", "share_of_atoms": 0.25, "formation_energy_eV_per_atom": -0.037, "structure_is_from": "Alexandria"}], "energy_above_that_mixture_meV_per_atom": 84}, "notes_on_the_results": {"notes": ["The magnetic order is undecided, since the lowest states are too close to rank with confidence."]}, "run_times": {"relaxation_and_ground_state": ["The learned potential PET-MAD, first guess at the structure, which DFT may not use (8 atoms): 14 s on 4 vCPUs (Intel Xeon).", "Our DFT code, r²SCAN single point, 7 runs (8 atoms): from 14 s (288 k-points, light settings) to 32 s (300 k-points, spin-polarised, light settings) on 4 vCPUs (Intel Xeon), summing to 3.0 min.", "Our DFT code, r²SCAN single point, 11 runs (spin-polarised): from 10 s (8 atoms, 384 k-points, light settings) to 87 s (32 atoms, 96 k-points, light settings) on 16 vCPUs (Intel Xeon), summing to 6.3 min.", "Our DFT code, r²SCAN relaxation, 3 runs (5 steps): from 14 s (8 atoms, 375 k-points) to 29 s (16 atoms, 200 k-points, spin-polarised) on 16 vCPUs (Intel Xeon), summing to 72 s.", "Our DFT code, r²SCAN single point with band energies (8 atoms, 900 k-points, bands at 546 k-points, spin-polarised): 45 s on 16 vCPUs (Intel Xeon).", "Our DFT code, r²SCAN single point with density of states (8 atoms, 192 k-points, 1,536-point k-mesh for the density of states, spin-polarised): 22 s on 16 vCPUs (Intel Xeon).", "Our DFT code, r²SCAN+SOC single point with density of states (8 atoms, 192 k-points, 1,536-point k-mesh for the density of states): 96 s on 16 vCPUs (Intel Xeon).", "Together these used 2.9 vCPU-hours."]}}